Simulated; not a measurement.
{"formula": "Rb2KUBr8", "space_group": "P2/m", "property": "effective masses", "method": {"name": "r²SCAN+U without spin–orbit coupling or phonons, as the bare bands' conductivity masses, averaged over each edge's carriers at 300 K", "program": "The DFT code and BoltzTraP2 26.3.1"}, "notes": ["A carrier's mass is the harmonic mean over directions.", "The distance to the next band is the least at one k-point, among the states within 0.1 eV of the edge.", "A density-of-states mass is that of one band with both spins which would hold as many carriers.", "The moments are held in their order, which a real crystal may have lost at 300 K. Another order, even of nearly the same energy, can halve or double a heavy mass.", "Values are capped at 50 mₑ. A heavier mass is only rough, and the interpolation's noise can make it far too light.", "These masses can depend strongly on the U, and with the same U two codes differed by a quarter in one of our tests. Real carriers in such a crystal may hop as small polarons, which are left out.", "In reality an actinide's 5f bands are much changed by spin–orbit coupling and by correlation, which are left out, so the figures for any edge that is made of them are only a rough guide.", "Coordinates of k are in the reciprocal axes of the conventional cell.", "The remaining notes are on the crystal's structure and ground state.", "The ground state's moments on uranium are the spins alone, without the orbital moments that spin–orbit coupling brings. The real moments on uranium, and their order, may be quite different, or they may vanish.", "The ground state's two gaps alone don't show whether spin–orbit coupling has inverted the bands.", "In our tests on UO₂, CeO₂ and CeF₃, the gap in r²SCAN+U was about 1 to 3 eV too narrow (against the measured gaps in Chen and Kaltsoyannis, J. Phys. Chem. C 126, 11426, 2022; Lukens et al., Chemical Science, 2023; and Itoh et al., Journal of Luminescence, 2009).", "With spin–orbit coupling a gap in r²SCAN+U is usually too narrow, unless the bands are inverted, so it needn't be nearer the real one than the gap without.", "r²SCAN+U can choose the wrong magnetic order, or give one to a crystal that really has none."], "caution": "Some of these results are doubtful; see the notes after them.", "values": {"electron_mass_mₑ": 32, "electron_masses_by_direction_mₑ": {"normal to the bc plane": 18, "along c": 48, "along b": "over 50"}, "electron_density_of_states_mass_mₑ": 10, "effective_density_of_conduction_states_at_300_K_per_cm3": 8.3e+20, "conduction_bottom_at": "zone-boundary point k = (0.5, 0, 0)", "distance_to_the_next_conduction_band_of_its_spin_eV": 0.0, "distance_to_the_conduction_bottom_of_the_other_spin_eV": 0.63, "hole_mass_mₑ": 5.1, "hole_masses_by_direction_mₑ": {"at 2° from c": 1.8, "at 2° from the normal to the bc plane": 28, "along b": "over 50"}, "hole_density_of_states_mass_mₑ": 5.9, "effective_density_of_valence_states_at_300_K_per_cm3": 3.6e+20, "valence_top_at": "zone-boundary point k = (0, 0.5, 0)", "distance_to_the_next_valence_band_of_its_spin_eV": 0.34, "distance_to_the_valence_top_of_the_other_spin_eV": 0.01}, "structure": {"cell": {"a": 6.657, "b": 9.97, "c": 8.115, "beta": 95.81}, "sites": [["Rb", "2i", 0, 0.2389, 0], ["K", "1g", 0.5, 0, 0.5], ["U", "1h", 0.5, 0.5, 0.5], ["Br", "2m", 0.1014, 0, 0.2645], ["Br", "2n", 0.1539, 0.5, 0.2947], ["Br", "4o", 0.3559, 0.3064, 0.6885]], "relaxed_in": "r²SCAN+U (U = 1 eV on uranium)", "starting_structure": "a calculated one from the Alexandria database"}, "ground_state": {"method": "r²SCAN+U", "program": "dft", "energy_above_hull_meV_per_atom": 99, "magnetic_order": "ferromagnetic", "kind_of_order_is_decided_in_this_method": false}, "notes_on_the_results": {"notes": ["Electrons, whose edge lies at the zone-boundary point k = (0.5, 0, 0): 17.8 mₑ normal to the bc plane, 48.2 along c and 58 along b, with a harmonic mean of 31.9. Their density-of-states mass, that of one band with both spins which would hold as many carriers as all their valleys do, is 10.3 mₑ. At the edge's own wavevector, the next band of its spin lies 0.03 eV higher. Among the states within 0.1 eV of the edge, that vertical distance falls to zero. The other spin's edge lies about 0.63 eV higher.", "Holes, whose edge lies at the zone-boundary point k = (0, 0.5, 0): 1.80 mₑ at 2° from c, 27.8 at 2° from the normal to the bc plane and 930 along b, with a harmonic mean of 5.07. Their density-of-states mass, that of one band with both spins which would hold as many carriers as all their valleys do, is 5.85 mₑ. At the edge's own wavevector, the next band of its spin lies 0.44 eV lower. Among the states within 0.1 eV of the edge, that vertical distance falls to about 0.34 eV. The other spin's edge lies about 0.01 eV lower.", "The gap of these bands, 0.35 eV, is well under HSE06's, 1.24, so their edges may be other states than the real ones, or have other shapes.", "The remaining notes are on the crystal's structure and ground state.", "The crystal's relaxation moved far from the starting structure.", "The magnetic order is undecided, since the lowest states are too close to rank with confidence."], "on_the_method": {"known_error": "We have no test on magnets or on bands as narrow as its electrons' and holes', whose masses depend strongly on the functional and the U, and whose real carriers often hop as small polarons."}}, "run_times": {"this_property": ["r²SCAN+U single point with band energies, 4 runs (12 atoms, 80 k-points, spin-polarised): from 29 s (bands at 40 k-points) to 74 s (bands at 320 k-points) on 16 vCPUs (AMD EPYC), summing to 3.6 min.", "BoltzTraP2, band interpolation and Boltzmann transport (12 atoms, 11 bands, 238 irreducible k-points): 5 s on 4 vCPUs (AMD EPYC).", "Together these used 58 vCPU-minutes."]}}